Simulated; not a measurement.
{"formula": "SrIn2UBr8", "space_group": "P-1", "property": "Bader charges", "method": {"name": "r²SCAN+U (U = 1 eV on uranium), with Bader's analysis of the density", "program": "our DFT code", "known_error": "In our tests on over 100 crystals, our DFT code's and VASP's mean charges of an element differed by 0.01 e in the median, and by about 0.3 e at most, in perchlorates, where our DFT code's match a calculation with all the electrons."}, "notes": ["Sites are numbered by element in the order of the structure's list, and are given only where an element's atoms differ by 0.05 e or more.", "A Bader charge is not an oxidation state: in a salt it's usually smaller, and in an alloy it also counts how the atoms share the space.", "Our own script averages the atoms' charges, and gives any maximum of the density on a bond between two like atoms of a non-metal or metalloid to those atoms.", "The values leave out spin–orbit coupling.", "The remaining notes are on the crystal's structure and ground state.", "The ground state's moments on uranium are the spins alone, without the orbital moments that spin–orbit coupling brings. The real moments on uranium, and their order, may be quite different, or they may vanish.", "An order of f orbitals can distort a crystal far more here than it really does.", "In our tests on UO₂, CeO₂ and CeF₃, the gap in r²SCAN+U was about 1 to 3 eV too narrow (against the measured gaps in Chen and Kaltsoyannis, J. Phys. Chem. C 126, 11426, 2022; Lukens et al., Chemical Science, 2023; and Itoh et al., Journal of Luminescence, 2009).", "r²SCAN+U can choose the wrong magnetic order, or give one to a crystal that really has none."], "caution": "The crystal's structure or ground state is in some doubt; see the notes after the results.", "values": {"mean_charges_e": {"Sr": 1.61, "In": 0.76, "U": 2.24, "Br": -0.67}, "charges_of_unlike_sites_e": {"Br1": -0.59, "Br2": -0.72, "Br3": -0.68, "Br4": -0.68}, "mean_basin_volumes_Å3": {"Sr": 20.3, "In": 33.6, "U": 20.3, "Br": 42.2}}, "structure": {"cell": {"a": 7.344, "b": 7.836, "c": 8.956, "alpha": 74.84, "beta": 73.82, "gamma": 75.02}, "sites": [["Sr", "1a", 0, 0, 0], ["In", "2i", 0.4478, 0.3833, 0.2673], ["U", "1b", 0, 0, 0.5], ["Br", "2i", 0.1591, 0.6408, 0.5624], ["Br", "2i", 0.2241, 0.6189, 0.0211], ["Br", "2i", 0.2514, 0.0673, 0.6577], ["Br", "2i", 0.262, 0.0526, 0.1977]], "relaxed_in": "r²SCAN+U (U = 1 eV on uranium)", "starting_structure": "a calculated one from the Alexandria database"}, "ground_state": {"method": "r²SCAN+U", "program": "our DFT code", "energy_above_hull_meV_per_atom": 69, "magnetic_order": "ferromagnetic", "kind_of_order_is_decided_in_this_method": false}, "notes_on_the_results": {"notes": ["The basins leave out 5% of the cell, where the density is under 0.001 electrons per bohr³.", "The remaining notes are on the crystal's structure and ground state.", "The crystal's relaxation moved far from the starting structure.", "The crystal's relaxation began in space group P2/m with 12 atoms in the primitive cell, and didn't keep that symmetry.", "The magnetic order is undecided, since the lowest states are too close to rank with confidence."]}, "run_times": {"this_property": ["Our DFT code, r²SCAN+U single point with Bader charges (12 atoms, 96 k-points, spin-polarised): 57 s on 16 vCPUs (Intel Xeon)."]}}